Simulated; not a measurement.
{"formula": "Ba3Ir2H12", "space_group": "P-3m1", "property": "relaxed structure and formation energy", "method": {"name": "r²SCAN", "program": "dft", "known_error": "On compounds other than oxides and halides in our tests, it missed measured formation enthalpies by 0.06 eV per atom and volumes by 1.6% on average. Its competing phases and elements may have used any of our builds. Put on one zero, their energies agreed within 0.13 meV per atom in nine of ten, but about one magnetic run in fifty ended in another state."}, "notes": ["A learned potential took the relaxation's first steps, and DFT finished it. No distortion of lower symmetry was looked for, except any that an order of spins or orbitals brings, so the crystal may be unstable against one.", "The values with spin–orbit coupling rest on a further run, with no atom moved. All the others leave it out.", "The hull is built from a list of measured and predicted phases of these elements, in the same method. Most of those were relaxed by a learned potential and then loosely by DFT, which in a few left the potential's cell as it was.", "In our tests the cohesive energies of 22 transition metals missed by 0.4 eV per atom on average, and a compound carries its elements' errors in proportion.", "The formation energy leaves out zero-point energy, which matters with so much hydrogen.", "A label such as Ba1 counts that element's sites, in the structure's order.", "The formation energy is relative to bcc Ba, fcc Ir and H₂ molecules.", "Our list of phases has no other structure of this formula, so none was compared.", "The gap in r²SCAN is typically 20 to 30% too narrow, by our tests.", "With spin–orbit coupling a gap in r²SCAN is usually too narrow, so it needn't be nearer the real one than the gap without."], "structure": {"cell": {"a": 5.48, "c": 8.887}, "sites": [["Ba", "1a", 0, 0, 0], ["Ba", "2d", "1/3", "2/3", 0.3592], ["Ir", "2d", "1/3", "2/3", 0.7596], ["H", "6i", 0.1867, 0.8133, 0.6528], ["H", "6i", 0.4733, 0.5267, 0.8716]], "relaxed_in": "r²SCAN", "before_relaxation": {"source": "a calculated one from the Materials Project", "space_group": "P-3m1", "cell": {"a": 5.509, "c": 8.901}, "sites": [["Ba", "1a", 0, 0, 0], ["Ba", "2d", "1/3", "2/3", 0.3583], ["Ir", "2d", "1/3", "2/3", 0.7599], ["H", "6i", 0.187, 0.813, 0.653], ["H", "6i", 0.4725, 0.5275, 0.8725]]}}, "values": {"formation_energy_eV_per_atom": -0.674, "energy_above_hull_meV_per_atom": 0, "cohesive_energy_eV_per_atom": 3.52, "band_gap_eV": 3.51, "gap_is_direct": false, "least_direct_gap_eV": 3.56, "density_g_per_cm3": 5.81, "volume_Å3_per_atom": 13.59, "magnetic_order": "none", "formation_energy_with_spin_orbit_eV_per_atom": -0.674, "band_gap_with_spin_orbit_eV": 3.18, "least_direct_gap_with_spin_orbit_eV": 3.26, "dimensions_of_bonding": 3, "is_polar": false, "nearest_neighbours_Å": {"Ir–H": 1.66, "Ba–H": 2.75}, "neighbours": {"Ba1": "18 H (12 at 2.98 and 6 at 3.56 Å)", "Ba2": "12 H (9 at 2.75 and 3 at 2.96 Å) [distorted BaH₁₂ cuboctahedron]", "Ir": "6 H (3 at 1.66 and 3 at 1.68 Å) [IrH₆ octahedron]", "H1": "1 Ir at 1.68 Å and 4 Ba (2 at 2.75, 1 at 2.96 and 1 at 3.56 Å)", "H2": "1 Ir at 1.66 Å and 3 Ba (1 at 2.75 and 2 at 2.98 Å)"}, "shortest_distances_of_other_pairs_Å": {"Ba–Ir": 3.34}, "lowest_mixture_of_other_formulas": [{"formula": "Ba2IrH6", "space_group": "Fm-3m", "share_of_atoms": 0.529, "formation_energy_eV_per_atom": -0.682, "structure_is_from": "OQMD"}, {"formula": "BaIrH5", "space_group": "Pna2_1", "share_of_atoms": 0.412, "formation_energy_eV_per_atom": -0.586, "structure_is_by_analogy": true}, {"formula": "H2", "share_of_atoms": 0.059}], "energy_above_that_mixture_meV_per_atom": -71}, "notes_on_the_results": {"notes": ["Through its 18 H, Ba1 shares faces with 6 Ba and 6 Ir, edges with 6 Ba, and corners with 6 Ba. Through its 12 H, Ba2 shares faces with 6 Ba and 4 Ir, and corners with 9 Ba. Through its 6 H, Ir shares faces with 7 Ba.", "The relaxed crystal is itself among the listed phases, one from the Materials Project, and the Materials Project or the COD lists a sample in its space group.", "No moments survive from a start with parallel spins.", "The band gap is indirect, from a point near k = (0.14, 0.06, 0) to K. The least direct gap lies at K. Here k is in the reciprocal axes of the conventional cell."]}, "run_times": {"relaxation_and_ground_state": ["r²SCAN single point, 3 runs (17 atoms): from 6 s (36 k-points) to 8 s (240 k-points) on 4 vCPUs (AMD EPYC), summing to 22 s.", "r²SCAN relaxation (17 atoms, 48 k-points, 6 steps): 11 s on 4 vCPUs (AMD EPYC).", "r²SCAN single point with band energies, 2 runs (17 atoms, 75 k-points): 9 s (bands at 40 k-points) and 9 s (bands at 15 k-points) on 4 vCPUs (AMD EPYC).", "r²SCAN+SOC single point with band energies, 2 runs (17 atoms, 36 k-points): 7 s (bands at 10 k-points) and 9 s (with a search for the band edges over many further k-points) on 16 vCPUs (AMD EPYC).", "Together these used 7.7 vCPU-minutes."]}}